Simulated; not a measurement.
{"formula": "K3VS4", "space_group": "Pnma", "property": "band gap under pressure", "method": {"name": "r²SCAN+rVV10, from cells of slightly less and more volume with the shape and atoms relaxed, at 0 K", "program": "dft", "known_error": "In our tests of r²SCAN on nine mostly stiff crystals without moments, the gap's dE/d ln V was on average 1.0 eV from the measured one and its dE/dP 7 meV per GPa, though a soft crystal's error per GPa can be many times that."}, "notes": ["The remaining notes are on the crystal's structure and ground state.", "The gap in r²SCAN+rVV10 is typically 20 to 30% too narrow, by our tests."], "caution": "Some of these results are doubtful; see the notes after them.", "values": {"gap_slope_with_pressure_meV_per_GPa": -9.3, "gap_slope_with_log_volume_eV": 0.21, "least_direct_gap_slope_with_log_volume_eV": 0.21, "hydrostatic_bulk_modulus_GPa": 22.8}, "structure": {"cell": {"a": 9.075, "b": 10.456, "c": 9.077}, "sites": [["K", "4c", 0.1398, 0.25, 0.0886], ["K", "8d", 0.0507, 0.5437, 0.2924], ["V", "4c", 0.2163, 0.25, 0.5165], ["S", "4c", -0.0024, 0.25, 0.4232], ["S", "4c", 0.199, 0.25, 0.752], ["S", "8d", 0.1692, 0.5805, 0.9494]], "relaxed_in": "r²SCAN+rVV10", "starting_structure": "a measured one from the Crystallography Open Database"}, "ground_state": {"method": "r²SCAN+rVV10", "program": "dft", "energy_above_hull_meV_per_atom": 0, "band_gap_eV": 1.84, "magnetic_order": "none"}, "notes_on_the_results": {"notes": ["With 2% less and more volume (steps of 0.02 in ln V), and the shape and atoms relaxed, the pressure changes by +0.48 and −0.43 GPa, which is a bulk modulus of 22.8 GPa. Each 1% of volume changes a by 0.26%, b by 0.41% and c by 0.34%.", "The r²SCAN+rVV10 gap changes by −4 meV when squeezed and by +4 meV when stretched, so dE/d ln V is 0.21 eV and dE/dP is −9.3 meV per GPa.", "The gap stays direct, so the least direct gap has nearly the same slope.", "A slope of under 1 eV in the volume is within the method's error, so even its sign is unsure."]}, "run_times": {"this_property": ["r²SCAN+rVV10 relaxation in a fixed cell, 6 runs (32 atoms, 54 k-points): from 26 s (2 steps) to 50 s (4 steps) on 16 vCPUs (AMD EPYC), summing to 3.8 min.", "r²SCAN+rVV10 single point with band energies, 3 runs (32 atoms, 3×3×3 k-mesh, bands at 42 k-points): 21 to 25 s each on 16 vCPUs (AMD EPYC), summing to 70 s.", "Together these used 79 vCPU-minutes."]}}